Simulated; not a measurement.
{"formula": "C8H18Cl4Si2", "space_group": "P-1", "property": "refractive index and optical absorption", "method": {"name": "r²SCAN+rVV10 by independent particles, moved to HSE06's gap, without excitons, local fields, phonons or spin–orbit coupling", "program": "dft", "known_error": "In our tests on three crystals of molecules or rare-gas atoms the refractive index was 6 to 9% too high, partly because their relaxed cells are denser than the measured ones."}, "notes": ["The onsets rest on HSE06's gap, which is too narrow in such crystals, and leave out excitons, which lower a real edge and so take back much of that error, or reverse it. In our two tests, that gap lay 0.3 and 0.4 eV above the measured edge of absorption.", "Coordinates of k are in the reciprocal axes of the conventional cell.", "The remaining notes are on the crystal's structure and ground state.", "In a crystal of molecules, the gap in r²SCAN+rVV10 was typically 35 to 45% narrower than by G₀W₀ in our tests."], "structure": {"cell": {"a": 6.581, "b": 7.354, "c": 8.675, "alpha": 94.83, "beta": 108.12, "gamma": 112.17}, "sites": [["Si", "2i", 0.017, 0.0192, 0.1405], ["C", "2i", 0.0645, 0.27, 0.255], ["C", "2i", 0.0688, 0.2548, 0.431], ["C", "2i", 0.1366, 0.6755, 0.8376], ["C", "2i", 0.3014, 0.4318, 0.2652], ["H", "2i", 0.1007, 0.8526, 0.5704], ["H", "2i", 0.1071, 0.403, 0.5001], ["H", "2i", 0.1075, 0.5299, 0.7697], ["H", "2i", 0.1447, 0.6612, 0.9635], ["H", "2i", 0.2061, 0.2114, 0.5003], ["H", "2i", 0.3087, 0.7872, 0.847], ["H", "2i", 0.3023, 0.4513, 0.142], ["H", "2i", 0.3322, 0.5764, 0.336], ["H", "2i", 0.4496, 0.3972, 0.328], ["Cl", "2i", 0.2882, 0.2038, 0.857], ["Cl", "2i", 0.2965, 0.9561, 0.2693]], "relaxed_in": "r²SCAN+rVV10", "starting_structure": "a measured one from the Crystallography Open Database"}, "values": {"refractive_index_at_long_wavelengths": 1.66, "electronic_permittivity": 2.75, "refractive_index_at_589_nm": 1.68, "refractive_index_at_589_nm_by_polarisation": {"at 22° from c": 1.67, "at 17° from b": 1.68, "nearly perpendicular to the bc plane": 1.7}, "birefringence_at_long_wavelengths": 0.028, "birefringence_at_589_nm": 0.027, "abbe_number": 45, "onset_of_direct_absorption_at_1_per_μm_eV": 5.64, "onset_above_band_gap_eV": 0.08, "onset_of_direct_absorption_at_10_per_μm_eV": 5.99, "direct_absorption_at_589_nm_per_μm": 0, "efficiency_of_an_ideal_solar_cell_0.5_μm_thick_by_direct_absorption_percent": 0.0}, "ground_state": {"method": "r²SCAN+rVV10", "program": "dft", "energy_above_hull_meV_per_atom": 49, "magnetic_order": "none"}, "notes_on_the_results": {"notes": ["Every transition is moved up by 0.82 eV, which makes the least direct gap 5.59 eV, as in HSE06. The band gap in HSE06 is 5.56 eV, and without phonons nothing is absorbed between the two.", "The transition across r²SCAN+rVV10's least direct gap, at the zone-boundary point k = (0, 0, 0.5), is weak: its Kane energy 2|p|²/m is 0.41 eV, as a mean over polarisations. The first transition at that point whose mean Kane energy is 1 eV or more lies 1.35 eV higher.", "Some polarisation reaches 1 per μm at 5.59 eV, and each has done so by 6.22 eV. But they don't all reach it at once until 6.89 eV.", "Up to 13 eV, the mean ε₂, smoothed by 0.1 eV, has 5 peaks, of which the lowest in energy and the most prominent are 0.50 at 6.0 eV, 2.2 at 7.5 eV, 3.5 at 10.0 eV and 4.4 at 11.0 eV.", "The remaining notes are on the crystal's structure and ground state.", "Its volume ends 6% smaller than in the measured structure from which it began. The calculation leaves out thermal and zero-point expansion."]}, "run_times": {"this_property": ["HSE06 single point with band energies (32 atoms, 18 k-points, bands at 10 k-points): 15 s on 16 vCPUs (AMD EPYC).", "r²SCAN+rVV10 single point with independent-particle optics (32 atoms, 60 k-points, 127 bands, k·p interpolation between the k-points): 24 s on 16 vCPUs (AMD EPYC).", "r²SCAN+rVV10 single point with independent-particle optics (32 atoms, 60 k-points, 1 k-point for the optics, 55 empty bands): 16 s on 16 vCPUs (AMD EPYC).", "Together these used 15 vCPU-minutes."]}}